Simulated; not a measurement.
{"molecule": "MoCp(CO)2", "what": "The cross section and rate for the ionisation of dicarbonyl(cyclopentadienyl)molybdenum by electrons, with its polarisability, in the gas", "formula": "C7H5MoO2", "ligands": {"Cp": "cyclopentadienyl", "CO": "carbonyl"}, "about": "Each species is calculated as one molecule in vacuum, in its lowest form found. Molecules are chosen to fill series, and some have never been made.", "series": ["The ions of MCp(CO)2, in the gas", "The ions of Mo(CO)2X, in the gas", "The ions of MoCp(CO)ₙ, in the gas"], "method": {"structure": "The lowest form found of the neutral, a doublet, from starts that the learned potential OrbMol-v2 proposed. It was relaxed in ωB97X-D3(BJ), in PySCF.", "cross_section": "The binary-encounter-Bethe (BEB) model of Kim and Rudd (Phys. Rev. A 50, 3954), a formula with no fitted constant, on the binding and kinetic energies of Hartree–Fock orbitals from PySCF 2.15.1. Those are in def2-TZVP. The level with the largest share (74%) of the orbital that ωB97X-D3(BJ)'s ion lacks is moved to ωB97M-V's vertical ionisation energy, as is any that lies above that, and the others keep Hartree–Fock's energies, which are often too deep. The rates depend strongly on those levels, so they're rougher than the peak. It's the total over all the ions that a collision gives, but leaves out excitation followed by autoionisation. Orbitals of like energies are listed together. Atoms beyond Ne have that basis uncontracted, and SBKJC core potentials, after Huo and Kim (Chem. Phys. Lett. 319, 576). Ionisation from those cores is left out.", "on_G₀W₀'s_levels": "The same sum, on ωB97X-D3(BJ)'s orbitals in that basis, with their binding energies from PySCF's G₀W₀ (density-fitted, by analytic continuation), and with no level moved. Each estimates a band of the photoelectron spectrum, without spin–orbit coupling, though beyond about 20 eV a real band often breaks up into satellites. Levels that DFT puts deeper than 40 eV only keep DFT's energies, and are marked so. A level's make-up is Löwdin's, in the free atoms' orbitals. Each spin has levels of its own, which only roughly stand for the ion's multiplets.", "dipole_and_polarisability": "ωB97M-V without its VV10 term, in PySCF, with all electrons in x2c-TZVPPall and diffuse functions. The polarisability is the electronic part alone, from the dipole in small static fields."}, "checks_against_measurements": ["On 1 measured peak cross section of a transition metal's compound, BEB on Hartree–Fock's levels is off by 0.30 Å² (2.0%), but that is too few to judge. BEB on G₀W₀'s levels is off by 9.7%.", "The rates, and the cross sections away from the peak, aren't checked.", "On 23 measured first photoelectron bands of transition metals' compounds (mostly closed shells), G₀W₀ is off by a mean of 0.25 eV (2.6%) and at most 0.7 eV, which passes the limit of 5% that was set beforehand. Their deeper levels aren't checked.", "On 16 measured polarisabilities (of hydrides, halides, three metallocenes and OsO4), ωB97M-V is off by a mean of 0.31 Å³ (3.6%), which passes the limit of 6% that was set beforehand, as do its trends. It had no case like this one, so this counts as unchecked."], "doubts": ["Some of these results are doubtful; see the notes after them."], "vertical_ionisation_energy_eV": {"ωB97M-V": 7.07, "PBE0-D3(BJ)": 7.16, "r²SCAN-D4": 7.2, "B2GP-PLYP-D3(BJ)": 7.23}, "Hartree–Fock_orbitals_[binding_eV,kinetic_eV,electrons]": [[7.8, 44.8, 1], [8.2, 43.2, 1], [8.4, 40.2, 1, "moved to the ionisation energy"], [8.6, 46.6, 2], [9.9, 31.4, 2], [10.2, 32.6, 1], [10.4, 38.0, 1], [14.5, 31.4, 2], [14.8, 36.8, 4], [15.4, 40.5, 2], [15.6, 33.7, 2], [15.9, 50.0, 3], [16.1, 49.3, 1], [16.7, 50.4, 5], [17.0, 51.2, 1], [17.4, 47.6, 2], [19.8, 26.2, 2], [20.6, 41.2, 2], [20.7, 35.9, 2], [21.0, 64.1, 3], [21.4, 64.4, 1], [26.7, 41.3, 4], [32.3, 39.0, 2], [39.8, 76.8, 4], [49.3, 49.4, 3], [50.5, 49.2, 3], [81.0, 32.6, 2], [307.0, 436.0, 14], [561.0, 794.4, 4]], "BEB_cross_section_Å²": {"8 eV": 0.134, "10 eV": 0.968, "12 eV": 2.32, "15 eV": 4.15, "20 eV": 8.02, "30 eV": 14.3, "50 eV": 19.7, "70 eV": 21.1, "100 eV": 20.8, "200 eV": 16.9, "500 eV": 10.1, "1000 eV": 6.2}, "its_peak": {"eV": 78, "Å²": 21.2}, "BEB_rate_coefficient_for_Maxwellian_electrons_m³_per_s": {"kT = 2 eV": {"value": 1.2e-15, "with_the_methods'_highest_and_lowest_ionisation_energies": [1.2e-15, 1.2e-15]}, "kT = 3 eV": {"value": 6.8e-15, "with_the_methods'_highest_and_lowest_ionisation_energies": [6.6e-15, 6.8e-15]}, "kT = 5 eV": {"value": 3.4e-14, "with_the_methods'_highest_and_lowest_ionisation_energies": [3.4e-14, 3.4e-14]}, "kT = 10 eV": {"value": 1.5e-13, "with_the_methods'_highest_and_lowest_ionisation_energies": [1.5e-13, 1.5e-13]}}, "on_G₀W₀'s_levels": {"G₀W₀_levels_[binding_eV,kinetic_eV,electrons,make-up]": [[7.1, 46.2, 2, "66% Mo 4d"], [7.4, 47.7, 2, "68% Mo 4d"], [7.7, 47.6, 1, "65% Mo 4d"], [9.8, 34.3, 4, "78% C 2p"], [13.1, 37.8, 2, "69% C 2p"], [13.5, 37.9, 4, "76% C 2p"], [13.6, 47.4, 2, "40% C 2p"], [14.2, 34.3, 2, "70% C 2p, 23% H 1s"], [14.2, 45.8, 2, "45% C 2p, 36% O 2p"], [14.5, 50.7, 5, "53% O 2p, 33% C 2p"], [14.6, 46.0, 2, "45% O 2p, 41% C 2p"], [14.7, 51.2, 1, "62% O 2p, 32% C 2p"], [15.0, 48.9, 2, "42% O 2p, 36% C 2p"], [17.7, 68.8, 2, "52% O 2p"], [17.9, 28.8, 2, "52% C 2p, 28% H 1s"], [18.0, 60.1, 2, "36% O 2p, 24% C 2s"], [18.4, 37.0, 4, "48% C 2p, 25% C 2s"], [23.0, 42.2, 4, "55% C 2s, 29% C 2p"], [27.3, 39.6, 2, "62% C 2s, 24% C 2p"], [33.3, 78.0, 4, "58% O 2s"], [44.5, 49.4, 5, "97% Mo 4p", "DFT's"], [44.9, 49.4, 1, "97% Mo 4p", "DFT's"], [71.5, 33.0, 2, "94% Mo 4s", "DFT's"], [280.9, 435.4, 14, "99% C 1s", "DFT's"], [524.2, 793.7, 4, "100% O 1s", "DFT's"]], "BEB_cross_section_Å²": {"8 eV": 0.346, "10 eV": 1.48, "12 eV": 2.98, "15 eV": 5.35, "20 eV": 10.4, "30 eV": 17.6, "50 eV": 23.5, "70 eV": 24.8, "100 eV": 24.2, "200 eV": 19.4, "500 eV": 11.5, "1000 eV": 7.03}, "its_peak": {"eV": 75, "Å²": 24.8}, "BEB_rate_coefficient_for_Maxwellian_electrons_m³_per_s": {"kT = 2 eV": 1.7e-15, "kT = 3 eV": 9.1e-15, "kT = 5 eV": 4.4e-14, "kT = 10 eV": 1.9e-13}, "agreement": "Its first level, at 7.06 eV, is within 1% of ωB97M-V's vertical ionisation energy without its spin–orbit shift. Its peak is 17% above that on Hartree–Fock's levels, and its rate at kT = 3 eV is 34% above theirs."}, "in_ωB97M-V": {"dipole_moment_D": 3.87, "mean_polarisability_Å³": 18.6}, "atoms_in_ωB97X-D3(BJ)_Å": "Mo 0.000 0.000 0.000; C 1.973 -0.964 0.667; C 1.882 -0.953 -0.764; C 1.921 0.418 -1.183; C 2.017 1.235 -0.025; C 2.049 0.381 1.119; H 1.999 -1.852 1.297; H 1.877 -1.825 -1.415; H 1.902 0.770 -2.214; H 2.071 2.324 -0.012; H 2.131 0.704 2.157; C -1.059 -0.104 -1.650; O -1.599 -0.226 -2.663; C -1.002 -1.640 0.399; O -1.509 -2.660 0.587", "notes_on_the_results": {"doubts": ["In ωB97M-V, MoCp(CO)2⁺ at the neutral's structure is a mixture of spins (⟨S²⟩ is 0.46, against 0.00 for a pure singlet), and no energy is corrected for that."]}, "run_times": ["ωB97X-D3(BJ) relaxations of a neutral species, with its vibrations, and its single points in four functionals and with spin–orbit coupling, and its ions at that structure, its Hartree–Fock orbitals and its dipole in small fields, in PySCF (15 atoms): 2,790 s on 8 vCPUs (AMD EPYC).", "ωB97X-D3(BJ) single points of a neutral and its cation, with the neutral's Hartree–Fock orbitals and G0W0 levels, in PySCF (15 atoms): 678 s on 8 vCPUs (AMD EPYC)."]}